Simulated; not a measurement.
{"formula": "Sc4Co3Al16", "space_group": "P4/mmm", "property": "electric field gradients and quadrupole couplings", "method": {"name": "r²SCAN", "program": "dft", "known_error": "In our tests on 74 crystals, 83 quadrupole couplings of various elements lay typically 10% from the measured ones, and within 25% four times in five, though small ones can be far off."}, "notes": ["The gradients are for atoms at rest. Vzz is the tensor's principal value of largest size. A coupling is the size of eQVzz/h, for the isotope's tabulated quadrupole moment Q (Stone, IAEA, INDC(NDS)-0833, 2021). A site's number counts its element's sites in the structure's order.", "The remaining notes are on the crystal's structure and ground state.", "r²SCAN puts the magnetic metals Cr, Fe and Co too low in energy beside many of their compounds, so one that has been made can seem unstable, most of all where that element is among its competing phases."], "caution": "Some of these results are doubtful; see the notes after them.", "structure": {"cell": {"a": 5.863, "c": 10.815}, "sites": [["Sc", "4i", 0, 0.5, 0.1918], ["Co", "1a", 0, 0, 0], ["Co", "2e", 0, 0.5, 0.5], ["Al", "2g", 0, 0, 0.2117], ["Al", "2h", 0.5, 0.5, 0.1934], ["Al", "4j", 0.2744, 0.2744, 0], ["Al", "8r", 0.2501, 0.2501, 0.3812]], "relaxed_in": "r²SCAN", "starting_structure": "a calculated one from the Alexandria database"}, "values": {"sites": {"Sc": {"Vzz_1e21_V_per_m2": 1.09, "asymmetry": 0.71, "isotope": "45Sc", "quadrupole_coupling_size_MHz": 5.8, "highest_NQR_line_MHz": 1.18}, "Co1": {"Vzz_1e21_V_per_m2": -0.81, "asymmetry": 0.0, "isotope": "59Co", "quadrupole_coupling_size_MHz": 8.2, "highest_NQR_line_MHz": 1.76}, "Co2": {"Vzz_1e21_V_per_m2": 1.19, "asymmetry": 0.72, "isotope": "59Co", "quadrupole_coupling_size_MHz": 12.1, "highest_NQR_line_MHz": 2.44}, "Al1": {"Vzz_1e21_V_per_m2": -1.34, "asymmetry": 0.0, "Vzz_axis": "along c (towards a neighbouring Co)", "isotope": "27Al", "quadrupole_coupling_size_MHz": 4.76, "highest_NQR_line_MHz": 1.43}, "Al2": {"Vzz_1e21_V_per_m2": 1.44, "asymmetry": 0.0, "Vzz_axis": "along c", "isotope": "27Al", "quadrupole_coupling_size_MHz": 5.09, "highest_NQR_line_MHz": 1.53}, "Al3": {"Vzz_1e21_V_per_m2": 1.48, "asymmetry": 0.26, "Vzz_axis": "along c", "isotope": "27Al", "quadrupole_coupling_size_MHz": 5.26, "highest_NQR_line_MHz": 1.56}, "Al4": {"Vzz_1e21_V_per_m2": 3.92, "asymmetry": 0.37, "Vzz_axis": "at 87° to its shortest bond (to Co)", "isotope": "27Al", "quadrupole_coupling_size_MHz": 13.9, "highest_NQR_line_MHz": 4.07}}}, "ground_state": {"method": "r²SCAN", "program": "dft", "energy_above_hull_meV_per_atom": 32, "magnetic_order": "none"}, "notes_on_the_results": {"notes": ["By Löwdin's projections, Al2's p orbital along the axis of Vzz holds 0.70 electrons, and the two across it 0.82 each on average; Al3's p orbital along the axis of Vzz holds 0.74 electrons, and the two across it 0.78 each on average; Al4's p orbital along the axis of Vzz holds 0.59 electrons, and the two across it 0.82 each on average. These counts move charge from anions to cations, so they compare only between sites with like neighbours, and to about 0.03 electron. In our tests such counts followed large changes of a gradient, but not always those of about 10%.", "At Sc, Co1 and Co2, a coarser mesh of k-points may change the gradient by up to a quarter, or by 0.04 × 10²¹ V/m² where it is small."]}, "run_times": {"this_property": ["r²SCAN single point with electric field gradients, 2 runs (23 atoms): 13 s (294 k-points) and 16 s (512 k-points) on 16 vCPUs (AMD EPYC).", "r²SCAN single point (23 atoms, 294 k-points): 16 s on 16 vCPUs (AMD EPYC).", "Together these used 12 vCPU-minutes."]}}